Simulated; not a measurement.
{"formula": "ScPSe2S2", "space_group": "P-1", "property": "one free layer's structure and bands, and the energy to peel it off the crystal", "method": {"name": "r²SCAN+rVV10, with HSE06 for the gap that is marked so", "program": "dft", "known_error": "In our tests its exfoliation energies lay within the wide scatter of measurements for three crystals and 35% under the one measurement for a fourth, the gaps of 11 monolayers were on average a fifth narrower than tunnelling spectra give on a substrate (which itself narrows them), and the ionisation energies of three dichalcogenides were within 0.15 eV of the usual values on a substrate, so that with the narrow gaps their affinities came out 0.4 to 0.6 eV too large, while wide-gap BN's ionisation energy was 1.5 eV too small. Those tests were all without HSE06."}, "notes": ["Here k is in the reciprocal vectors of the layer's cell.", "The layer's values leave out spin–orbit coupling.", "The shortest contact between the crystal's layers is Se–S.", "The layer was relaxed with about 14 Å of vacuum between its images, keeping its symmetry, and wasn't tested for distortions or unstable vibrations. Its cell is converged to about 0.3% by its stress, with any steps made between relaxations in fixed cells.", "The space group and the ground state are the bulk crystal's, as are the sizes of the errors in the later notes, though their warnings about the method hold for the layer too.", "The remaining notes are on the crystal's structure and ground state.", "The gap in r²SCAN+rVV10 is typically 20 to 30% too narrow, by our tests."], "caution": "Some of these results are doubtful; see the notes after them.", "values": {"exfoliation_energy_meV_per_Å2": 16.4, "exfoliation_energy_meV_per_atom": 56, "layer_band_gap_eV": 1.72, "layer_gap_is_direct": null, "layer_least_direct_gap_eV": 1.73, "layer_least_direct_gap_at": "Γ", "layer_band_gap_hse06_eV": 2.36, "layer_ionisation_energy_eV": 6.24, "layer_electron_affinity_eV": 4.52, "layer_magnetic_order": "none", "layer_thickness_between_outermost_nuclei_Å": 5.25, "layer_strain_when_freed_percent": {"least": -0.7, "greatest": -0.1}, "layer_spacing_in_the_crystal_Å": 6.82, "shortest_contact_between_layers_Å": 3.66}, "structure": {"free_layer": {"layer_group_in_its_standard_setting": "p-1", "cell": {"a": 6.294, "b": 6.499, "gamma": 96.65}, "columns": ["element", "x", "y", "height_Å"], "atoms": [["Sc", 0.201, 0.7918, -0.419], ["Sc", 0.799, 0.2082, 0.419], ["P", 0.7039, 0.7472, -1.338], ["P", 0.2961, 0.2528, 1.338], ["Se", 0.4265, 0.7229, -2.626], ["Se", 0.4006, 0.2175, -0.755], ["Se", 0.5994, 0.7825, 0.755], ["Se", 0.5735, 0.2771, 2.626], ["S", 0.9237, 0.0015, -1.71], ["S", 0.8969, 0.514, -1.506], ["S", 0.1031, 0.486, 1.506], ["S", 0.0762, 0.9984, 1.71]], "relaxed_in": "r²SCAN+rVV10"}, "bulk_crystal": {"cell": {"a": 6.315, "b": 6.534, "c": 6.83, "alpha": 87.11, "beta": 87.93, "gamma": 82.98}, "sites": [["Sc", "2i", 0.199, 0.203, 0.0612], ["P", "2i", 0.3037, 0.7568, 0.8074], ["Se", "2i", 0.3979, 0.7787, 0.1143], ["Se", "2i", 0.412, 0.2663, 0.3808], ["S", "2i", 0.0861, 0.0143, 0.7511], ["S", "2i", 0.1104, 0.5284, 0.7819]], "relaxed_in": "r²SCAN+rVV10", "starting_structure": "a calculated one from the Open Quantum Materials Database"}}, "ground_state": {"method": "r²SCAN+rVV10", "program": "dft", "energy_above_hull_meV_per_atom": 6, "magnetic_order": "none"}, "notes_on_the_results": {"notes": ["The layer's gap comes out indirect, with its valence top at a point near k = (0.17, −0.1) and its conduction bottom at Γ, but by under 0.1 eV, too little for the method to settle.", "In HSE06, by the DFT code, at the same positions and without spin–orbit coupling, the layer's gap is 2.36 eV, direct or nearly so. The crystal's gap in HSE06 is 1.97 eV."]}, "run_times": {"this_property": ["r²SCAN+rVV10 single point, 9 runs (12 atoms, 4×4×4 k-mesh): 6 to 8 s each on 16 vCPUs (AMD EPYC), summing to 60 s.", "r²SCAN+rVV10 single point, 2 runs (12 atoms, 16 k-points, cell with vacuum): 9 to 14 s each on 4 vCPUs (AMD EPYC).", "r²SCAN+rVV10 relaxation in a fixed cell, 5 runs (12 atoms, 16 k-points, cell with vacuum): from 10 s (5 steps) to 17 s (7 steps) on 16 vCPUs (AMD EPYC), summing to 63 s.", "r²SCAN+rVV10 single point with band energies, 2 runs (12 atoms, 16 k-points, cell with vacuum): 14 s (bands at 45 k-points) and 19 s (bands at 66 k-points) on 16 vCPUs (AMD EPYC).", "HSE06 single point with band energies (12 atoms, 12 k-points, bands at 3 k-points, cell with vacuum): 17 s on 32 vCPUs (AMD EPYC).", "HSE06 single point with band energies (12 atoms, 60 k-points, bands at 4 k-points): 26 s on 16 vCPUs (AMD EPYC).", "Together these used 59 vCPU-minutes."]}}